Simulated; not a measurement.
{"formula": "Rh2Te3", "space_group": "R-3c", "property": "optical response and colour of a metal", "method": {"name": "r²SCAN", "program": "dft", "known_error": "In our tests on 21 metals, its reflectance near 633 nm missed the measured one by 4 percentage points in the median, but by 19 to 28 in copper, TiN and AuAl₂, and in an earlier test by 38 in VN."}, "notes": ["The spectrum is that of independent particles, without local fields or spin–orbit coupling. The free electrons' damping isn't calculated, but taken as 0.1 eV. The transitions between bands are smeared by 0.1 eV, and their lifetimes, which would smooth peaks and dips, are left out.", "A reflectance is a flat surface's at normal incidence, and the colour is that of its mirror reflection in daylight. They and ε are means over polarisations. The film is free-standing and has that mean ε, and the sunlight is AM1.5G. The sphere is far smaller than the wavelength, and a value for a range is a mean over photon energy. The dip is the lowest clear local minimum from 390 to 750 nm, and its place is only rough.", "The lowest plasmon is taken as the first energy at which ε₁ rises through zero with an ε₂ under 2, or under 5 if that zero is sharp. The strongest peak of energy loss can lie far higher. Over 8 eV ε₁ often grazes zero, so the plasmon can be many eV wide, and another zero could have counted. Its energy hasn't been tested against measurement."], "values": {"unscreened_plasma_energy_of_free_electrons_eV": 1.99, "polarisation_of_plasmon_and_onset": "none, as they are those of the mean ε", "lowest_plasmon_eV": 18.84, "interband_onset_eV": null, "reflectance_percent": {"450 nm": 51, "550 nm": 54, "633 nm": 48, "650 nm": 47}, "permittivity_at_633_nm": {"ε1": 12, "ε2": 19}, "dip_in_reflectance": {"wavelength_nm": 670, "reflectance_percent": 47}, "interband_ε2": {"0.5 eV": 26, "0.75 eV": 39, "1 eV": 28, "1.25 eV": 23, "1.5 eV": 21, "2 eV": 20, "3 eV": 19, "5 eV": 5.7}, "colour_CIELAB": {"L*": 78, "a*": -4, "b*": 0, "C*": 4}, "sunlight_absorbed_by_an_opaque_piece_percent": 48, "daylight_through_a_10_nm_film_percent": 19, "width_of_hyperbolic_range_eV": 0.0, "absorption_of_a_small_sphere_in_water_um2_per_um3": {"400 to 700 nm": 11, "700 to 1350 nm": 4.9}, "mean_interband_ε2_from_800_to_2500_nm": 28}, "structure": {"cell": {"a": 6.778, "c": 17.481}, "sites": [["Rh", "12c", 0, 0, 0.1489], ["Te", "18e", 0.3021, 0, 0.25]], "relaxed_in": "r²SCAN", "starting_structure": "a calculated one, made by putting other elements into a structure from the Materials Project or the Crystallography Open Database and relaxing it with the learned potential PET-OMat"}, "ground_state": {"method": "r²SCAN", "program": "dft", "energy_above_hull_meV_per_atom": 11, "magnetic_order": "none"}, "notes_on_the_results": {"notes": ["The mean ε₁ first rises through zero at 0.35 eV, but with an ε₂ of 42 that is too damped to count as a plasmon. The lowest zero that is sharp, or has little loss, is the plasmon at 18.84 eV.", "Up to 8 eV, the mean ε₂ of the transitions between bands has local peaks of 40 at 0.8 eV, 25 at 2.2 eV and 5.8 at 6.6 eV. It is already over 1 at 0.3 eV, the lowest energy that is looked at, so no onset is given. A clear window, in which it stays under 1 just above the plasmon, is looked for only where the plasmon lies under 5 eV.", "At 633 nm, depending on the polarisation, it reflects 49% across c and 45% along c, a contrast of 4 points.", "The absorption of a small sphere of it in water has no strong, clear peak between 0.5 and 5 eV, but rises to 82 μm² per μm³ by 5 eV. The sphere's plasmon needs ε₁ near −3.5 and a small ε₂.", "From 5.89 eV to 7.30 eV, ε₁ is negative for one polarisation and positive for another, and that is the widest of several such stretches. But to count as hyperbolic it has to be larger in size than ε₂ in both, and no such range is 0.05 eV wide. Within that stretch it comes nearest at 6.08 eV, where ε is 1.2 + 4.8i across c and −0.94 + 5.5i along c.", "The remaining notes are on the crystal's structure and ground state.", "Another structure of this formula, one built by analogy with a form of Rh₂Se₃, in space group Pbcn, lies 9 meV per atom below the crystal."]}, "run_times": {"this_property": ["r²SCAN single point with independent-particle optics (10 atoms, 320 k-points, 169 bands, k·p interpolation between the k-points): 2.1 min on 4 vCPUs (AMD EPYC)."]}}